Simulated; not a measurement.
{"formula": "Cs2BeGeSe4", "space_group": "Fddd", "property": "spin–orbit splittings at the band edges", "method": {"name": "r²SCAN with spin–orbit coupling", "program": "dft", "known_error": "In our tests on 11 semiconductors with no atom heavier than tellurium, r²SCAN's split-off energies were typically 5% under the measured ones (in Carrier and Wei, arXiv:cond-mat/0403409), while its gaps are usually too narrow, and its spin splittings have had only one test against measurement (Sakano et al., arXiv:1205.3005)."}, "notes": ["The bands, and so the gap, were made self-consistent with spin–orbit coupling, with no atom moved.", "The crystal has an inversion, which with time reversal keeps every level twofold, so no band's spins are split.", "Coordinates of k are in the reciprocal axes of the conventional cell.", "The remaining notes are on the crystal's structure and ground state.", "The gap in r²SCAN+rVV10 is typically 20 to 30% too narrow, by our tests."], "structure": {"origin_choice": 2, "cell": {"a": 5.926, "b": 13.652, "c": 25.255}, "sites": [["Cs", "16g", 0.125, 0.125, 0.3039], ["Be", "8a", 0.125, 0.125, 0.125], ["Ge", "8b", 0.125, 0.125, 0.625], ["Se", "32h", 0.1162, 0.2846, 0.4255]], "relaxed_in": "r²SCAN+rVV10", "starting_structure": "a calculated one from the Alexandria database"}, "values": {"r²SCAN_gap_without_the_coupling_eV": 2.29, "r²SCAN_gap_with_the_coupling_eV": 2.28, "valence_top_at": "Γ", "conduction_bottom_at": "near k = (0.37, 1, 0.46)", "valence_spin_splitting_meV": 0, "valence_spin_splitting_coefficient_α_eV_Å": 0, "conduction_spin_splitting_meV": 0, "conduction_spin_splitting_coefficient_α_eV_Å": 0}, "ground_state": {"method": "r²SCAN+rVV10", "program": "dft", "energy_above_hull_meV_per_atom": 7, "magnetic_order": "none"}, "notes_on_the_results": {"notes": ["Without the coupling, neither edge is a threefold level that lies clear of the other bands, so no split-off energy is given."]}, "run_times": {"this_property": ["r²SCAN single point, 2 runs (16 atoms): 19 s (20 k-points) and 46 s (80 k-points) on 4 vCPUs (Intel Xeon).", "r²SCAN single point with band energies (16 atoms, 20 k-points, bands at 45 k-points): 19 s on 16 vCPUs (Intel Xeon).", "r²SCAN single point with band energies (16 atoms, 20 k-points, bands at 14 k-points): 34 s on 4 vCPUs (Intel Xeon).", "r²SCAN+SOC single point with band energies (16 atoms, 20 k-points, with a search for the band edges over many further k-points): 18 s on 16 vCPUs (AMD EPYC).", "Together these used 16 vCPU-minutes."]}}